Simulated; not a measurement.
{"formula": "KZnFeF6", "space_group": "Imma", "property": "band gap", "method": {"name": "HSE06, without phonons or spin–orbit coupling", "program": "dft", "known_error": "In our tests on 44 magnetic insulators of 3d metals, HSE06 missed the measured gap, mostly an edge of absorption, by 0.7 eV on average, and was usually too wide."}, "notes": ["Excitations within a partly filled d shell can absorb light far below this gap.", "Coordinates of k are in the reciprocal axes of the conventional cell.", "The remaining notes are on the crystal's structure and ground state.", "r²SCAN+U can choose the wrong magnetic order, or give one to a crystal that really has none."], "values": {"band_gap_eV": 4.47, "gap_type": "direct", "valence_top_at": "zone-boundary point k = (0, 0.5, 0.5)", "conduction_bottom_at": "zone-boundary point k = (0, 0.5, 0.5)", "least_direct_gap_eV": 4.47, "sizes_of_the_largest_moments_within_atomic_spheres_μB": {"Fe": 4.11}}, "structure": {"cell": {"a": 7.133, "b": 7.406, "c": 10.48}, "sites": [["K", "4e", 0, 0.25, 0.5815], ["Zn", "4c", 0.25, 0.25, 0.25], ["Fe", "4a", 0, 0, 0], ["F", "4e", 0, 0.25, 0.3258], ["F", "4e", 0, 0.25, 0.9408], ["F", "16j", 0.196, 0.0487, 0.121]], "relaxed_in": "r²SCAN+U (U = 2.5 eV on Fe)", "starting_structure": "a guess, made by putting other elements into a known structure and scaling its cell"}, "ground_state": {"method": "r²SCAN+U", "program": "dft", "energy_above_hull_meV_per_atom": 35, "band_gap_eV": 2.88, "magnetic_order": "antiferromagnetic"}, "run_times": {"this_property": ["HSE06 single point with band energies (18 atoms, 3×3×3 k-mesh, bands at 5 k-points, spin-polarised): 52 s on 16 vCPUs (Intel Xeon)."]}}